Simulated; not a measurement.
{"formula": "SrBiAlS4", "space_group": "P2_1/m", "property": "electric field gradients and quadrupole couplings", "method": {"name": "r²SCAN+rVV10", "program": "dft", "known_error": "In our tests on 74 crystals, 83 quadrupole couplings of various elements lay typically 10% from the measured ones, and within 25% four times in five, though small ones can be far off."}, "notes": ["The gradients are for atoms at rest. Vzz is the tensor's principal value of largest size. A coupling is the size of eQVzz/h, for the isotope's tabulated quadrupole moment Q (Stone, IAEA, INDC(NDS)-0833, 2021, and for Bi arXiv:2503.19488). A site's number counts its element's sites in the structure's order. The gradients are calculated with harder PAW data than usual, which can change the gradients at elements other than Bi by about a tenth.", "Spin–orbit coupling is left out, which can move the gradients at and beside Bi. In our tests it moved some heavy elements' by next to nothing, and Bi's in Bi₂Se₃ by over half.", "The remaining notes are on the crystal's structure and ground state.", "Without spin–orbit coupling, the gap in r²SCAN+rVV10 of a compound of Pb, Bi or Po can be far wider than the real one, as it is in PbTe and Bi₂Te₃.", "With spin–orbit coupling a gap in r²SCAN+rVV10 is usually too narrow, so it needn't be nearer the real one than the gap without."], "caution": "Some of these results are doubtful; see the notes after them.", "structure": {"cell": {"a": 6.597, "b": 6.722, "c": 8.035, "beta": 107.67}, "sites": [["Sr", "2e", 0.2431, 0.25, 0.4406], ["Bi", "2e", 0.2717, 0.25, 0.9574], ["Al", "2e", 0.7336, 0.25, 0.8114], ["S", "2e", 0.9396, 0.25, 0.0887], ["S", "2e", 0.9374, 0.25, 0.6372], ["S", "4f", 0.495, 0.0043, 0.2421]], "relaxed_in": "r²SCAN+rVV10", "starting_structure": "a calculated one from the Alexandria database"}, "values": {"sites": {"Sr": {"Vzz_1e21_V_per_m2": -3.83, "asymmetry": 0.63, "isotope": "87Sr", "quadrupole_coupling_size_MHz": 28.3, "highest_NQR_line_MHz": 4.56}, "Bi": {"Vzz_1e21_V_per_m2": 29.6, "asymmetry": 0.28, "Vzz_axis": "along b", "isotope": "209Bi", "quadrupole_coupling_size_MHz": 302, "highest_NQR_line_MHz": 50.0}, "Al": {"Vzz_1e21_V_per_m2": -0.67, "asymmetry": 0.18, "isotope": "27Al", "quadrupole_coupling_size_MHz": 2.37, "highest_NQR_line_MHz": 0.706}, "S1": {"Vzz_1e21_V_per_m2": 6.35, "asymmetry": 0.88, "isotope": "33S", "quadrupole_coupling_size_MHz": 10.7, "highest_NQR_line_MHz": 5.97}, "S2": {"Vzz_1e21_V_per_m2": -4.35, "asymmetry": 0.56, "isotope": "33S", "quadrupole_coupling_size_MHz": 7.31, "highest_NQR_line_MHz": 3.84}, "S3": {"Vzz_1e21_V_per_m2": 2.82, "asymmetry": 0.65, "isotope": "33S", "quadrupole_coupling_size_MHz": 4.74, "highest_NQR_line_MHz": 2.53}}}, "ground_state": {"method": "r²SCAN+rVV10", "program": "dft", "energy_above_hull_meV_per_atom": 71, "magnetic_order": "none"}, "notes_on_the_results": {"notes": ["By Löwdin's projections, Bi's p orbital along the axis of Vzz holds 0.63 electrons, and the two across it 0.70 each on average. These counts move charge from anions to cations, so they compare only between sites with like neighbours, and to about 0.03 electron. In our tests an imbalance of under 0.2 electron followed the gradient poorly.", "Where the asymmetry is near 1, Vzz's sign and axis say little."]}, "run_times": {"this_property": ["r²SCAN+rVV10 single point with electric field gradients (14 atoms, 120 k-points, 800 eV cutoff): 20 s on 16 vCPUs (AMD EPYC).", "r²SCAN+rVV10 single point (14 atoms, 120 k-points): 13 s on 16 vCPUs (AMD EPYC).", "Together these used 8.8 vCPU-minutes."]}}